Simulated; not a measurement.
{"formula": "Ba2RhPt3In4", "space_group": "P-4m2", "property": "electric field gradients and quadrupole couplings", "method": {"name": "r²SCAN", "program": "dft", "known_error": "These runs use the DFT code's usual PAW data, as the ground state did."}, "notes": ["The gradients are for atoms at rest. Vzz is the tensor's principal value of largest size. A coupling is the size of eQVzz/h, for the isotope's tabulated quadrupole moment Q (Stone, IAEA, INDC(NDS)-0833, 2021). A site's number counts its element's sites in the structure's order.", "Spin–orbit coupling is left out, which can move the gradients at and beside Pt and In. In our tests it moved some heavy elements' by next to nothing, and Bi's in Bi₂Se₃ by over half.", "The gradients are those of the magnetic state, whose order, uneven filling of the orbitals or slight distortion can give a site a gradient or an asymmetry that the structure's symmetry forbids. Where it makes a site's atoms differ, the largest is given. An NQR line leaves out the hyperfine field of that order, which would split it."], "caution": "Some of these results are doubtful; see the notes after them.", "structure": {"cell": {"a": 4.704, "c": 10.931}, "sites": [["Ba", "2g", 0, 0.5, 0.2377], ["Rh", "1a", 0, 0, 0], ["Pt", "1b", 0.5, 0.5, 0], ["Pt", "2g", 0, 0.5, 0.6306], ["In", "1c", 0.5, 0.5, 0.5], ["In", "1d", 0, 0, 0.5], ["In", "2g", 0, 0.5, 0.8805]], "relaxed_in": "r²SCAN", "starting_structure": "a calculated one from the Alexandria database"}, "values": {"sites": {"Ba": {"Vzz_1e21_V_per_m2": 0.54, "asymmetry": 0.02, "isotope": "137Ba", "quadrupole_coupling_size_MHz": 3.1, "highest_NQR_line_MHz": 1.55}, "Rh": {"Vzz_1e21_V_per_m2": 2.38, "asymmetry": 0.0}, "Pt1": {"Vzz_1e21_V_per_m2": 19.6, "asymmetry": 0.0, "Vzz_axis": "along c"}, "Pt2": {"Vzz_1e21_V_per_m2": -11.1, "asymmetry": 0.06, "Vzz_axis": "along c (towards a neighbouring In)"}, "In1": {"Vzz_1e21_V_per_m2": 0.95, "asymmetry": 0.0, "isotope": "115In", "quadrupole_coupling_size_MHz": 17.7, "highest_NQR_line_MHz": 2.94}, "In2": {"Vzz_1e21_V_per_m2": 1.41, "asymmetry": 0.0, "isotope": "115In", "quadrupole_coupling_size_MHz": 26.3, "highest_NQR_line_MHz": 4.38}, "In3": {"Vzz_1e21_V_per_m2": -6.95, "asymmetry": 0.14, "isotope": "115In", "quadrupole_coupling_size_MHz": 130, "highest_NQR_line_MHz": 21.6}}}, "ground_state": {"method": "r²SCAN", "program": "dft", "energy_above_hull_meV_per_atom": 29, "magnetic_order": "ferromagnetic", "kind_of_order_is_decided_in_this_method": false}, "notes_on_the_results": {"notes": ["By Löwdin's projections in the DFT code, Pt1's d orbitals hold 9.12 electrons, and dxy + dx²−y² − (dxz + dyz)/2 − dz² is −0.10, with z along the axis of Vzz; Pt2's d orbitals hold 9.14 electrons, and dxy + dx²−y² − (dxz + dyz)/2 − dz² is +0.01, with z along the axis of Vzz. These counts move charge from anions to cations, so they compare only between sites with like neighbours, and to about 0.03 electron. A positive imbalance makes Vzz more positive, but uneven p orbitals, which aren't counted, often outweigh it.", "The gradient at Pt1 and Pt2 is what is left of large parts that cancel.", "At Ba, Rh, In1, In2 and In3, a coarser mesh of k-points may change the gradient by up to a quarter, or by 0.04 × 10²¹ V/m² where it is small.", "We haven't compared a gradient at Pt1 and Pt2 with measurement, so the known error doesn't cover it.", "The remaining notes are on the crystal's structure and ground state.", "The magnetic order is undecided, since the lowest states are too close to rank with confidence. DFT often gives a metal weak moments that the real one lacks, so this one's may not be real."]}, "run_times": {"this_property": ["r²SCAN single point with electric field gradients (10 atoms, 1,620 k-points, spin-polarised): 2.9 min on 16 vCPUs (Intel Xeon).", "r²SCAN single point with electric field gradients on a coarser k-mesh as a check (10 atoms, 768 k-points, spin-polarised): 8.0 min on 4 vCPUs (Intel Xeon).", "r²SCAN single point (10 atoms, 512 k-points, spin-polarised): 64 s on 16 vCPUs (AMD EPYC).", "Together these used 95 vCPU-minutes."]}}